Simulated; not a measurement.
{"formula": "La2Rh4In3", "space_group": "Cmce", "property": "orbital make-up of the electronic states", "method": {"name": "r²SCAN, with Löwdin's projections of the states", "program": "our DFT code", "known_error": "In our tests on 61 crystals, our DFT code and VASP agreed within 0.05 eV on a centre and 1 point on a share nine times in ten, but another choice of orbitals often changes a share by 10 to 60% of itself, and typically moves a centre by 0.1 eV, or by 0.3 for an early metal's d and 0.7 for a metal's p."}, "notes": ["Our DFT code projects the states on free atoms' orbitals, made orthogonal by Löwdin's method, and our own script averages over energy, so counts and shares are approximate.", "A shell's centre is the mean energy of the middle 80% of its filled states, over all its element's atoms, and its marks are the means around their 10% and 90% points. Its count includes its share of the bonds, so a formally empty shell has one too.", "Energies are from the Fermi level, and states are counted down to −12 eV, or −17 for La 5d, In 5s and In 5p. A shell may have gaps between its marks, so its centre is a mean and needn't be a level. Weight in a distant band can pull a mark far out, and the centre too.", "Densities of states are of both spins, and are converged to about 5%, except beside narrow peaks and in dips. Those at the Fermi level are averaged over about 0.1 eV, so beside a steep edge they take in its tail.", "The rest of the states lies in shells that aren't named, such as most elements' outer s, or in no orbital, as between the atoms. Most metals' empty p shells aren't projected on, so their neighbours' counts and shares take in part of that weight.", "The d shell of La is wide enough to take in part of the neighbours' states, so its weight in the filled states and at the Fermi level can be too high.", "The f shell of La is empty in the free atom, so its count is mixed in from other states, and its weight in the filled states and at the Fermi level depends much on the projection.", "These states are calculated without spin–orbit coupling, which would split In 5p."], "values": {"filled_shells": {"La 5d": {"electrons_per_atom": 2.1, "centre_eV": -2.62, "lower_mark_eV": -5.5, "upper_mark_eV": -0.7}, "La 4f": {"electrons_per_atom": 0.2, "centre_eV": -1.81, "lower_mark_eV": -3.4, "upper_mark_eV": -0.5}, "Rh 4d": {"electrons_per_atom": 8.4, "centre_eV": -2.21, "lower_mark_eV": -3.6, "upper_mark_eV": -1.0}, "In 5s": {"electrons_per_atom": 1.1, "centre_eV": -6.13, "lower_mark_eV": -7.7, "upper_mark_eV": -2.6}, "In 5p": {"electrons_per_atom": 2.0, "centre_eV": -2.83, "lower_mark_eV": -5.9, "upper_mark_eV": -0.6}}, "states_at_the_fermi_level_per_eV_per_atom": 0.42, "mean_states_per_eV_per_atom_in_ranges_from_the_fermi_level": {"−1.5 to 0 eV": 0.9, "−0.3 to 0 eV": 0.47, "0 to 0.3 eV": 0.44, "0 to 1.5 eV": 0.5}, "shares_at_the_fermi_level_percent": {"Rh 4d": 38, "In 5p": 28, "La 5d": 17, "In 5s": 5, "La 4f": 3, "the rest": 9}, "states_at_the_fermi_level_per_eV_per_atom_of_its_element": {"La 5d": 0.31, "La 4f": 0.064, "Rh 4d": 0.36, "In 5s": 0.066, "In 5p": 0.35}}, "structure": {"cell": {"a": 6.014, "b": 17.406, "c": 7.084}, "sites": [["La", "8f", 0, 0.1038, 0.4236], ["Rh", "8e", 0.25, 0.422, 0.25], ["Rh", "8f", 0, 0.1646, 0.0297], ["In", "4a", 0, 0, 0], ["In", "8e", 0.25, 0.2647, 0.25]], "relaxed_in": "r²SCAN", "starting_structure": "a calculated one from the Open Quantum Materials Database"}, "ground_state": {"method": "r²SCAN", "program": "our DFT code", "energy_above_hull_meV_per_atom": 0, "magnetic_order": "none"}, "notes_on_the_results": {"notes": ["Within 1.5 eV of the Fermi level the density of states, per eV and atom and averaged over about 0.1 eV, is highest (1.90) at −1.40 eV. Within 1.5 eV of the Fermi level it is lowest (0.41) at +0.45 eV."]}, "run_times": {"this_property": ["Our DFT code, r²SCAN single point with density of states (18 atoms, 180 k-points, 1,440-point k-mesh for the density of states): 73 s on 16 vCPUs (AMD EPYC)."]}}